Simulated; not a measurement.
{"formula": "ZrF4", "space_group": "P2_1/c", "property": "point defect", "of": {"defect": "interstitial Cu"}, "method": {"name": "r²SCAN supercell at one k-point, searched from several starting structures in PBEsol, relaxed in VASP, given its energies by single points in our DFT code, corrected for its size, and set against HSE06's band edges", "program": "VASP 6.6.1 for the supercells' structures, with our DFT code for their energies, our DFT code for the band edges and the permittivity, and pydefect 0.10.1 for the correction", "known_error": "Twenty-nine levels of Ti to Cu, nearly all in tetrahedral semiconductors, were 0.2 eV from measured ones on average, but both in gaps of over 3.5 eV were 0.8 too high; formation energies were 0.5 eV off for Schottky and Frenkel pairs, nearly all in halides, and a like calculation of neutral oxygen vacancies was 0.8 eV off. All those tests but the oxygen vacancies' had VASP's energies for the supercells, and not our DFT code's. The cells weren't relaxed again in our DFT code, which would usually change the energies only slightly. A capture's relaxation and emission peak are more sensitive to that."}, "notes": ["Charges from +3 to −1 were calculated, in a supercell of 80 atoms whose images lie 10.1 Å apart. There, at one mean-value k-point, away from Γ, VASP relaxed 19 defect structures with PBEsol, and then, with r²SCAN, the best at each charge that the defect held. A relaxation stops, often at its first step in the second functional, once it is predicted to gain under 4 meV more in the first or 8 meV in the second, and that gain is counted. One that runs out of steps may have up to 50 meV left. The size correction (after Kumagai and Oba) uses a static permittivity of 8.7 to 12.4 by axis.", "The remaining notes are on the crystal's structure and ground state.", "The measured crystal that matches it was made under high pressure, and may be only metastable at normal pressure.", "The gap of a halide in r²SCAN is typically 25 to 35% too narrow, by our tests."], "caution": "Some of these results are doubtful; see the notes after them.", "structure": {"cell": {"a": 5.589, "b": 5.602, "c": 7.98, "beta": 105.91}, "sites": [["Zr", "4e", 0.2117, 0.1666, 0.1698], ["F", "4e", 0.0053, 0.0399, 0.7086], ["F", "4e", 0.1414, 0.6578, 0.5213], ["F", "4e", 0.3131, 0.2405, 0.4522], ["F", "4e", 0.4827, 0.0423, 0.7348]], "relaxed_in": "r²SCAN", "starting_structure": "a measured one from the Crystallography Open Database"}, "values": {"host_band_gap_eV": 7.84, "stable_charges": [3, 2, 1, 0], "further_charges_may_be_stable": true, "transition_levels": [{"charges": "+3/+2", "above_valence_band_eV": 0.84, "below_conduction_band_eV": 7.0}, {"charges": "+2/+1", "above_valence_band_eV": 4.29, "below_conduction_band_eV": 3.55}, {"charges": "+1/0", "above_valence_band_eV": 6.49, "below_conduction_band_eV": 1.35, "kind": "electron localised at the defect"}], "formation_energy_with_fermi_level_at_valence_band_top_eV": {"+3": -8.13, "+2": -7.29, "+1": -3.0, "0": 3.49, "-1": 11.56}, "formation_energy_with_fermi_level_in_mid_gap_eV": 0.55, "growth_for_these_energies": {"favours_the_defect": "most", "chemical_potentials_from_elements_at_0_K_eV": {"Cu": 0.0}, "in_equilibrium_with": ["elemental Cu"]}, "unpaired_electrons": {"+3": 2, "+2": 1, "+1": 0, "0": 1}, "capture_of_a_carrier": {"charge_before": 1, "captures": "hole", "zero_phonon_line_eV": 4.29, "relaxation_energy_eV": 1.62, "mean_phonon_energy_meV": 49, "huang_rhys_factor": 33.3, "classical_barrier_to_nonradiative_capture_eV": 1.11, "emission_peak_if_radiative_eV": 2.68, "emission_width_at_300_K_eV": 0.77}}, "ground_state": {"method": "r²SCAN", "program": "our DFT code", "energy_above_hull_meV_per_atom": 0, "magnetic_order": "none"}, "notes_on_the_results": {"notes": ["Aligned by the mean electrostatic potential, HSE06's valence-band top lies 1.06 eV below r²SCAN's, and its conduction-band bottom 0.49 eV above r²SCAN's, whose gap is 6.29 eV with the supercell's settings. Unless it is said below, a deep level stays put while those edges move, so its depth changes by that edge's shift.", "The formation energies and levels are from single points in our DFT code with r²SCAN, at the same k-point, on the structures that VASP relaxed: the perfect cell's and the defect's at charges of +3, +2, +1, 0 and −1, and also as the trapped electron distorts it. The elements' energies are our DFT code's too, as the chemical potentials are. The structures, the spins, the orbitals that decide which states count and the relaxation that follows a capture are VASP's. So are r²SCAN's own gap and band edges above, and the energy by which the perfect crystal traps a carrier, which therefore compares only roughly with the energies here.", "At the level (+1/0) the electron is localised on a single Zr (one with 8 F neighbours). Its energy is taken from the orbital that it fills, in the distorted cell with that orbital empty, since r²SCAN would spread it out, and moves with the conduction-band bottom from r²SCAN to HSE06. It isn't known whether the defect can turn negative, since no starting structure put a second electron into the first one's distortion.", "At a charge of +1, it has 6 F at 1.94 to 2.27 Å. At a charge of +2, with one unpaired electron and 77% of the atoms' spin on one Cu, it has 5 F at 1.86 to 2.20 Å. At a charge of +3, with two unpaired electrons and 53% of the atoms' spin on one Cu, it has 5 F at 1.84 to 1.97 Å. At a charge of 0 the defect has the localised electron. 70% of its orbital is on one Zr, with 16% on one Cu nearby. The Zr's 8 bonds to F, of 2.01 to 2.30 Å, lengthen by between 0.00 and 0.16 Å.", "At a charge of −1 it or the atoms near it can rearrange, but the best such structure that was found misses being stable by 0.23 eV where it comes nearest: it has 3 F at 2.05 to 2.36 Å, and one F atom has moved 0.8 Å away from it.", "At a charge of +1 the defect can capture a hole from the valence-band top, which frees 4.29 eV. The atoms then move, by 3.4 amu^½ Å in mass-weighted distance, and give 1.62 eV to phonons, so the emission peaks at 2.68 eV. Of that relaxation, 0.55 eV is the correction for the cell's size, mostly for the ions' polarisation beyond it. The motion and its forces are only those within the cell. By the forces that set off that motion, the phonons' mean energy is 49 meV, and so the Huang–Rhys factor is 33. That makes the band 0.66 eV wide at half its height in the cold, and 0.77 eV at 300 K. The two states' parabolas cross 1.1 eV up, which is the classical barrier to capture without light. Any error in HSE06's gap passes into these energies. Stiff modes rule the phonons' mean energy, so the Huang–Rhys factor is a lower bound. This isn't the light of a transition within Cu's own d or f shells, which wasn't calculated. The hole is taken from its band's edge, though by this method it first traps itself in this crystal, by 2.01 eV, which would lower the zero-phonon line by as much. In our tests in GaN, this method's emission peaks were 0.15 to 0.9 eV too low.", "Where Cu has a partly filled d or f shell, its levels are less sure, since r²SCAN misplaces such a shell. At a charge of −1, besides the usual starting structures, one of the structures began with this Cu in the void that it takes at a charge of +1, and one in another void that was used for the positive charges. No such starting structure gave a lower state that holds its charge.", "By this method an electron also traps itself in the perfect crystal, by 0.88 eV, so no more than the rest of its depth binds it to the defect.", "With the Fermi level less than 3.64 eV above the valence-band top its energy is below zero, so it would form until it had pushed the Fermi level back.", "The size correction reaches 2.0 eV, so the energy at a charge of +3 is less sure. The level (+3/+2) lies inside r²SCAN's own valence band, and would leave the gap if it moved with that edge to HSE06's. By this method, the last hole at a charge of +3 is bound hardly more deeply, if at all, than one that traps itself in the perfect crystal, which gains 2.01 eV with its self-interaction avoided. So it may belong or pass to the host, and that charge may not be stable. No charge more positive than +3 was calculated, though it may reach one, so a level may be missing, and the formation energy too high. Each charge's spin was chosen at a k-point that splits degenerate levels, and in PBEsol unless another came close there, so a higher one may be the true one. Only its likeliest places were calculated, so a lower one may have been missed. Only the nearest neighbours are listed, so longer bonds may be left out. HSE06 often makes so wide a gap too narrow, by a few tenths of an eV or, in the widest, by over 2 eV, so levels may lie further from one edge or both than is given, and one just inside the true gap may be missed. The edges' error also passes into the formation energies of charged states, and of those with a shallow or localised carrier."]}, "run_times": {"this_property": ["Our DFT code, r²SCAN single point, 8 runs: from 8 s (20 atoms, 40 k-points) to 2.9 min (81 atoms, 1 k-point, spin-polarised, charged cell) on 4 vCPUs, summing to 12 min.", "Our DFT code, HSE06 single point with band energies (20 atoms, 24 k-points, bands at 4 k-points): 82 s on 16 vCPUs (AMD EPYC).", "Our DFT code, r²SCAN single point with band energies, 2 runs (20 atoms, 90 k-points): 16 s (bands at 4 k-points) and 16 s (bands at 14 k-points) on 4 vCPUs.", "Our DFT code, r²SCAN DFPT Γ-point phonons, permittivity and Born charges with their ground state (20 atoms, 40 k-points, further k-points of its own for the field's response): 41 s on 16 vCPUs (AMD EPYC).", "pydefect, finite-size charge corrections, 32 runs: 2 to 5 s each on 4 vCPUs (AMD EPYC), summing to 85 s.", "Its runs, timed or not, include those on the perfect crystal, and any on an element, but not those behind its hull of competing phases."]}}